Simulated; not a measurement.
{"formula": "BaHgSe2", "space_group": "Pmc2_1", "property": "relaxed structure and ground state", "method": {"name": "r²SCAN0", "program": "dft", "in_general": "The crystal is relaxed with density functional theory in a plane-wave PAW code, using r²SCAN0, a hybrid of r²SCAN with a quarter of exact exchange, with spin. DFT starts from a learned potential's guess (PET-MAD or PET-OMat) where that lies near the starting structure, and from the starting structure too where the guess goes far. A few collinear magnetic orders are tried wherever a moment survives, and the relaxation keeps the starting symmetry unless such an order lowers it. All this is at 0 K, for perfectly ordered crystals, without zero-point energy, spin–orbit coupling, a Hubbard U or long-range dispersion forces. Here r²SCAN relaxes each crystal first and searches its magnetic orders. r²SCAN0 then relaxes it again on a coarser k-mesh, and its energy is corrected to the usual mesh by the change that r²SCAN shows between the two. In HSE06, where we tested it, that leaves an error of about 2 meV per atom in an insulator, and up to 20 in a metal. Where both functionals give a crystal no moments and a gap of over 0.15 eV, and r²SCAN shows that the coarser mesh displaces its structure, that is corrected in the same way."}, "structure": {"cell": {"a": 4.389, "b": 15.014, "c": 7.673}, "sites": [["Ba", "2a", 0, 0.1006, 0], ["Ba", "2a", 0, 0.3905, 0.3226], ["Hg", "2b", 0.5, 0.1425, 0.5047], ["Hg", "2b", 0.5, 0.3521, 0.8391], ["Se", "2a", 0, 0.2226, 0.6153], ["Se", "2b", 0.5, 0.0174, 0.2772], ["Se", "2b", 0.5, 0.262, 0.106], ["Se", "2b", 0.5, 0.4688, 0.6145]], "relaxed_in": "r²SCAN0", "starting_structure": "a measured one from the Crystallography Open Database", "before_relaxation": {"space_group": "Pmc2_1", "cell": {"a": 4.358, "b": 14.881, "c": 7.59}, "sites": [["Ba", "2a", 0, 0.1017, 0], ["Ba", "2a", 0, 0.3917, 0.322], ["Hg", "2b", 0.5, 0.1423, 0.5058], ["Hg", "2b", 0.5, 0.3504, 0.8371], ["Se", "2a", 0, 0.2247, 0.6183], ["Se", "2b", 0.5, 0.0166, 0.2766], ["Se", "2b", 0.5, 0.2608, 0.1106], ["Se", "2b", 0.5, 0.4703, 0.612]]}}, "values": {"volume_Å3_per_atom": 31.6, "density_g_per_cm3": 6.51, "formation_energy_eV_per_atom": -1.473, "band_gap_eV": 2.43, "least_direct_gap_eV": 2.48, "magnetic_order": "none"}, "measured": ["Measured at 153 K: a = 4.358 Å, b = 14.881 Å and c = 7.590 Å (Li et al., Journal of the American Chemical Society, 2016; COD 4125072). The relaxed volume is 2.7% larger. In the measured cell, the relaxed fractional coordinates put every atom within 0.04 Å of its measured place."], "notes_on_the_results": {"notes": ["Relaxed BaHgSe₂: space group Pmc2_1, 16 atoms in the primitive cell, 31.60 Å³ per atom, 6.51 g/cm³", "Neighbours: Ba1 has 7 Se (4 at 3.30, 2 at 3.37 and 1 at 3.47 Å). Ba2 has 7 Se at 3.35 to 3.44 Å. Hg1 has 4 Se (1 at 2.56, 2 at 2.64 and 1 at 3.18 Å) [HgSe₃ trigonal plane; 1 more Se at 3.55 Å]. Hg2 has 5 Se (2 at 2.45 to 2.46 and 3 at 3.40 to 3.42 Å, the nearest two 168° apart). Se1 has 4 Hg (2 at 2.64 and 2 at 3.40 Å, the nearest two 112° apart) and 2 Ba at 3.38 and 3.47 Å. Se2 has 2 Hg at 2.56 and 3.18 Å and 4 Ba at 3.30 Å. Se3 and Se4 have 1 Hg at 2.45 to 2.46 Å and 4 Ba at 3.35 to 3.44 Å.", "Formation energy: −1.473 eV per atom, from bcc Ba (space group Im-3m), bcc Hg (space group Im-3m; r²SCAN0 puts this form 18 meV per atom lower than α-Hg) and trigonal Se (space group P3_121).", "Magnetism: no moments.", "r²SCAN had relaxed the crystal to 31.80 Å³ per atom.", "Band gap (r²SCAN0): 2.43 eV, indirect, from a point near k = (0.05, 0, 0) to the zone-boundary point k = (0, 0.5, 0). At their nearest, the two edges' k-points lie 0.22 Å⁻¹ apart. The least direct gap is 2.48 eV, at the zone-boundary point k = (0, 0.5, 0). On this structure r²SCAN's gap is 1.25 eV, and its least direct gap is 1.29 eV. Here k is in the reciprocal axes of the conventional cell."]}, "run_times": {"this_calculation": ["r²SCAN single point, 4 runs (16 atoms): from 20 s (18 k-points) to 57 s (96 k-points) on 4 vCPUs (AMD EPYC), summing to 2.7 min.", "r²SCAN relaxation (16 atoms, 24 k-points, 6 steps): 12 s on 16 vCPUs (AMD EPYC).", "r²SCAN0 relaxation (16 atoms, 18 k-points, 6 steps): 3.6 min on 16 vCPUs (Intel Xeon).", "r²SCAN single point with band energies (16 atoms, 24 k-points, bands at 44 k-points): 17 s on 16 vCPUs (AMD EPYC).", "r²SCAN single point with band energies, 2 runs (16 atoms, 24 k-points): 28 s (bands at 7 k-points) and 29 s (bands at 8 k-points) on 4 vCPUs (AMD EPYC).", "r²SCAN0 single point with band energies (16 atoms, 30 k-points, bands at 2 k-points): 1.9 min on 32 vCPUs (Intel Xeon).", "Together these used 2.4 vCPU-hours."]}}